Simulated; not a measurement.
{"formula": "Rb2HgTeS", "space_group": "P2_1/m", "property": "Bader charges", "method": {"name": "r²SCAN+rVV10, with Bader's analysis of the density", "program": "our DFT code", "known_error": "In our tests on over 100 crystals, our DFT code's and VASP's mean charges of an element differed by 0.01 e in the median, and by about 0.3 e at most, in perchlorates, where our DFT code's match a calculation with all the electrons."}, "notes": ["A Bader charge is not an oxidation state: in a salt it's usually smaller, and in an alloy it also counts how the atoms share the space.", "Our own script averages the atoms' charges, and gives any maximum of the density on a bond between two like atoms of a non-metal or metalloid to those atoms.", "The values leave out spin–orbit coupling.", "The remaining notes are on the crystal's structure and ground state.", "The gap in r²SCAN+rVV10 is typically 20 to 30% too narrow, by our tests."], "structure": {"cell": {"a": 8.22, "b": 4.623, "c": 10.373, "beta": 106.4}, "sites": [["Rb", "2e", 0.1783, 0.25, 0.3945], ["Rb", "2e", 0.2188, 0.25, 0.9672], ["Hg", "2e", 0.5173, 0.25, 0.7405], ["Te", "2e", 0.6885, 0.25, 0.3028], ["S", "2e", 0.8211, 0.25, 0.8213]], "relaxed_in": "r²SCAN+rVV10", "starting_structure": "a calculated one from the Alexandria database"}, "values": {"mean_charges_e": {"Rb": 0.8, "Hg": 0.15, "Te": -0.7, "S": -1.05}, "mean_basin_volumes_Å3": {"Rb": 30.6, "Hg": 32.9, "Te": 55.5, "S": 38.0}}, "ground_state": {"method": "r²SCAN+rVV10", "program": "our DFT code", "energy_above_hull_meV_per_atom": 25, "magnetic_order": "none"}, "run_times": {"this_property": ["Our DFT code, r²SCAN+rVV10 single point with Bader charges (10 atoms, 96 k-points): 66 s on 4 vCPUs (Intel Xeon)."]}}